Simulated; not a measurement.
{"property": "XPS core-level shifts at a defect", "host": "crystalline InGaZnO₄, with Ga and Zn ordered in rows", "formula": "InGaZnO4", "space_group": "P2/m", "defect": "Mg on a site of Zn next to an interstitial F", "symbol": "Mg_Zn–F_i(-1)", "charge": -1, "series": ["Core-level shifts of Mg in crystalline InGaZnO₄, with Ga and Zn ordered in rows", "Core-level shifts of F in crystalline InGaZnO₄, with Ga and Zn ordered in rows", "Core-level shifts of the host's atoms around a guest on a site of Zn next to an interstitial F in crystalline InGaZnO₄, with Ga and Zn ordered in rows"], "method": "Every value is calculated by DFT, and not measured, in the plane-wave PAW program VASP 6.6.1. The cell has 168 sites, on a lattice from r²SCAN in our DFT code, with one mean-value k-point, a cutoff of 410 eV, a finer grid for the density than usual and the PAW files F, Ga_d_GW, In_d, Mg_GW, O and Zn. The start is the lowest state of this charge in an earlier search of many sites, shapes and spins, in r²SCAN and HSE06. Its relaxation is in the meta-GGA r²SCAN, as a closed shell. That state's bonds, charges and core levels are used to choose at most three atoms, within 5.5 Å of the defect. On that structure, r²SCAN, the screened hybrid HSE06 and the GGA PBEsol give each one's binding energy as the difference of two total energies (ΔSCF), without and with a whole core hole. Its electron leaves the cell, the valence electrons relax, and the atoms and the other core electrons are held. The hole has no spin, and there is no spin–orbit coupling. Such an energy holds a constant of the PAW file, so only its shift is given, from a reference in the same supercell. Our own code aligns each cell with the perfect one by its far atoms' core levels, and takes out the potential of a charged defect's images, as Kumagai and Oba's point charges (Phys. Rev. B 89, 195205) in the crystal's calculated static permittivity. Bader charges are from critic2, with the smooth valence density summed in the whole density's basins, so they can differ from all-electron ones. The warm-ups start from neutral atoms' density, which in a charged cell draws a harmless warning from VASP's mixer (BRMIX).", "definitions": "A positive shift is to a higher binding energy. It's that between two peaks of one sample, with one Fermi level, in the limit of few defects. A defect that moves the Fermi level also moves all the peaks together, which isn't counted. A charged defect's own potential is counted, with no screening by free carriers or by a nearby defect of the other sign. The initial-state part is from the Kohn–Sham core level in the ground state, and the screening part is the rest, which is negative where the electrons screen the hole better than at the reference. The final state is the one that an SCF with a closed shell reached, and there are no satellites, widths or intensities. Few atoms lie beside a dilute defect, so a shift doesn't show that its peak could be seen. A small v is a vacancy.", "lab_check": "This method missed its lab check, whose mark was a mean miss of 25%. On 36 shifts of a host's atom with one or two known bonds changed, r²SCAN's mean miss was 0.63 eV, or 56% of the measured shifts' mean size (59% in HSE06 and 52% in PBEsol). Of the 34 that were measured at 0.3 eV or more, it gave 33 the right sign and 1 almost no shift, but it gave the smaller shift of Si–H in silicon the wrong sign. All are lines of O, C, Si, Ge or As, so no metal's line was checked, and none was measured at a lone defect in a bulk crystal. They are of the same bond at a surface, at an interface or in a film, where its strain, screening and charge differ. Our shift was too large in 13 of the 14 where our defect was charged (mostly O–H), and too small in 15 of the 22 where it was neutral. On 6 shifts between two forms of a guest, mostly in heavily doped or implanted samples, r²SCAN's mean miss was 2.55 eV (89%), with every sign right. Most of that miss is from two shifts in SiO₂ between forms of opposite charge, which it made about 2.5 times too large.", "known_error": "In our tests in r²SCAN, a cell about twice as large moved 35 shifts at 16 charged defects by a mean 0.02 eV (1.5% of their mean size) and at most 0.08, and 12 shifts at 6 neutral ones by a mean 0.04 eV (6%) and at most 0.15, at a deep defect in silicon. A cutoff of 600 eV with harder PAW files for the light elements moved 20 shifts by a mean 0.01 eV (0.7%). Like atoms' core levels in the perfect cells differ by up to 0.04 eV, and mostly by under 0.01, so a shift of under 0.1 eV means little. Searching 61 defects again, with three times the random moves, found a lower state at 7 of their 183 stable charges (4%).", "notes": ["In our test on one pair of gas molecules, the frozen core of this PAW file for Mg made the Mg 2p shift 13% larger than all-electron ΔSCF's in PySCF."], "lines": [{"line": "Mg 2p", "atom": "Mg1", "which": "the defect's own Mg", "neighbours_in_r²SCAN": "1 F at 1.91 Å and 5 O at 2.01 to 2.21 Å", "Bader_charge_in_r²SCAN_e": 1.69, "against": "the line of Mg_Zn(0) in the same crystal", "shift_eV": {"r²SCAN": -0.39, "HSE06": -0.41, "PBEsol": -0.4}, "agreement_between_methods": "The three methods agree on the sign. They span 0.02 eV, or 5% of their mean size.", "parts_in_r²SCAN_eV": {"initial_state": -0.44, "screening": 0.05}, "alignment_and_images_included_in_r²SCAN_eV": -0.25, "reference_sites_in_r²SCAN": [{"neighbours": "5 O at 1.97 to 2.21 Å", "Bader_charge_e": 1.67}]}, {"line": "F 1s", "atom": "F2", "which": "the defect's own F", "neighbours_in_r²SCAN": "1 Mg at 1.91 Å, 1 Ga at 1.95 Å, 1 Zn at 2.01 Å and 6 O at 2.32 to 2.48 Å", "Bader_charge_in_r²SCAN_e": -0.81, "against": "the line of F_O(+1) in the same crystal", "shift_eV": {"r²SCAN": -2.04, "HSE06": -2.12, "PBEsol": -1.8}, "agreement_between_methods": "The three methods agree on the sign. They span 0.32 eV, or 16% of their mean size.", "parts_in_r²SCAN_eV": {"initial_state": -2.62, "screening": 0.58}, "alignment_and_images_included_in_r²SCAN_eV": -0.51, "reference_sites_in_r²SCAN": [{"neighbours": "1 Zn at 2.15 Å, 3 In at 2.29 to 2.31 Å and 1 O at 2.78 Å", "Bader_charge_e": -0.81}]}, {"line": "O 1s", "atom": "O7", "which": "the O whose bonds the defect changes most, or one of several such, which is on or near a site of its own, 2.1 Å from the nearest part of the defect", "neighbours_in_r²SCAN": "2 Ga at 1.81 to 2.02 Å, 1 Mg at 2.06 Å, 1 Zn at 2.09 Å and 1 F at 2.37 Å", "Bader_charge_in_r²SCAN_e": -1.36, "against": "the line of O on the same kind of site in the perfect crystal", "shift_eV": {"r²SCAN": -0.8, "HSE06": -0.81, "PBEsol": -0.78}, "shift_from_the_mean_line_of_all_its_sites_eV": {"r²SCAN": -0.72, "HSE06": -0.75, "PBEsol": -0.69}, "agreement_between_methods": "The three methods agree on the sign. They span 0.03 eV, or 4% of their mean size.", "parts_in_r²SCAN_eV": {"initial_state": -1.02, "screening": 0.22}, "alignment_and_images_included_in_r²SCAN_eV": -0.23, "reference_sites_in_r²SCAN": [{"is_this_atom's": true, "share": 0.25, "neighbours": "2 Ga at 1.88 to 2.15 Å and 2 Zn at 1.97 to 1.98 Å", "Bader_charge_e": -1.3, "shift_from_the_mean_eV": 0.07}, {"share": 0.25, "neighbours": "2 Ga at 1.89 to 1.90 Å and 2 Zn at 1.99 to 2.34 Å", "Bader_charge_e": -1.3, "shift_from_the_mean_eV": 0.27}, {"share": 0.25, "neighbours": "1 Zn at 1.98 Å and 3 In at 2.15 to 2.17 Å", "Bader_charge_e": -1.28, "shift_from_the_mean_eV": -0.24}, {"share": 0.25, "neighbours": "1 Ga at 1.94 Å and 3 In at 2.21 to 2.23 Å", "Bader_charge_e": -1.3, "shift_from_the_mean_eV": -0.1}]}], "structure_in_r²SCAN": {"shape": "One Mg lies on a 5-fold site of Zn, with 1 F at 1.91 Å and 5 O at 2.01 to 2.21 Å. One F lies between the sites, with 1 Mg at 1.91 Å, 1 Ga at 1.95 Å, 1 Zn at 2.01 Å and 6 O at 2.32 to 2.48 Å. Those two atoms are 1.91 Å apart.", "largest_force_eV_per_Å": 0.03, "triplet_above_the_closed_shell_at_this_structure_and_k_point_eV": 2.61, "nearest_and_most_shifted_atoms": {"columns": "atom, x, y and z (Å from the defect's middle), Bader charge (e), and initial-state shift (eV; F 1s, Ga 2p, In 3d, Mg 2p, O 1s and Zn 2p) from its own site in the perfect crystal, or for one of the defect's own atoms from its reference", "rows": ["Mg1 0.788 -0.453 0.295 +1.69 -0.44", "F2 -0.788 0.453 -0.295 -0.81 -2.62", "Ga3 -2.401 -0.460 0.301 +1.98 -0.52", "Zn4 -0.809 2.380 0.265 +1.38 -0.64", "O5 2.543 -1.383 0.606 -1.37 -0.54", "O6 0.903 -0.552 -1.732 -1.31 -0.67", "O7 1.056 1.547 0.703 -1.36 -1.02", "O8 -0.873 -1.677 0.609 -1.35 -1.10", "O9 0.909 -0.429 2.498 -1.35 -0.41", "O10 -2.685 1.471 0.610 -1.30 -0.92", "O11 -2.553 -0.542 -1.662 -1.29 -0.43", "O12 -0.840 2.452 -1.765 -1.26 -0.43", "In13 0.841 1.413 -2.682 +1.93 -0.18", "In14 -0.812 -1.442 -2.704 +1.93 -0.19", "In15 -2.466 1.409 -2.723 +1.94 -0.17", "Ga16 0.929 1.482 2.719 +1.93 -0.43", "O17 2.560 2.421 2.581 -1.31 -0.57", "O18 -0.845 -3.476 2.532 -1.31 -0.57", "O19 -4.220 2.411 2.542 -1.31 -0.57"]}, "references": {"F_O(+1)": "One F lies on a 4-fold site of O, with 1 Zn at 2.15 Å, 3 In at 2.29 to 2.31 Å and 1 O at 2.78 Å. The site of O that holds F is of kind 3 of 4, which has 1 Zn at 1.98 Å and 3 In at 2.15 to 2.17 Å in the perfect crystal.", "Mg_Zn(0)": "One Mg lies on a 5-fold site of Zn, with 5 O at 1.97 to 2.21 Å."}, "primitive_cell_Å": ["6.6346 0.0248 0.0275", "-1.6479 2.8543 0.0000", "1.6985 0.9806 8.6074"], "supercell_matrix": [[-2, -3, 1], [0, 3, -1], [-1, -3, -1]], "nearest_image_Å": 13.2}, "run_times": ["r²SCAN relaxation in VASP, with core levels and a triplet's single point, 3 runs (168 to 169 atoms): 2,142 to 3,416 s each on 16 vCPUs (AMD EPYC).", "r²SCAN relaxation of the perfect cell in VASP, with core levels (168 atoms): 1,183 s on 16 vCPUs (AMD EPYC).", "r²SCAN single point in VASP, and its Bader charges in critic2, 4 runs (168 to 169 atoms): 760 to 2,089 s each on 16 vCPUs (AMD EPYC, Intel Xeon).", "r²SCAN single points without a core hole and with each, in VASP, from a semilocal warm-up, 4 runs (168 to 169 atoms): 1,199 to 5,264 s each on 16 vCPUs (AMD EPYC).", "HSE06 single point without a core hole, in VASP, from a semilocal warm-up, 4 runs (168 to 169 atoms): 2,584 to 4,245 s each on 16 vCPUs (AMD EPYC, Intel Xeon).", "HSE06 single point with a core hole, in VASP, from a semilocal warm-up, 9 runs (168 to 169 atoms): 2,548 to 3,471 s each on 16 vCPUs (AMD EPYC, Intel Xeon).", "PBEsol single points without a core hole and with each, in VASP, from a semilocal warm-up, 4 runs (168 to 169 atoms): 424 to 3,202 s each on 16 vCPUs (AMD EPYC, Intel Xeon).", "PBEsol single point without a core hole, in VASP, from a semilocal warm-up (168 atoms): 293 s on 16 vCPUs (AMD EPYC)."]}